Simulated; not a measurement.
{"formula": "LaMg8Al4", "space_group": "I4/mmm", "property": "orbital make-up of the electronic states", "method": {"name": "r²SCAN, with Löwdin's projections of the states", "program": "our DFT code", "known_error": "In our tests on 61 crystals, our DFT code and VASP agreed within 0.05 eV on a centre and 1 point on a share nine times in ten, but another choice of orbitals often changes a share by 10 to 60% of itself, and typically moves a centre by 0.1 eV, or by 0.3 for an early metal's d and 0.7 for a metal's p."}, "notes": ["Our DFT code projects the states on free atoms' orbitals, made orthogonal by Löwdin's method, and our own script averages over energy, so counts and shares are approximate.", "A shell's centre is the mean energy of the middle 80% of its filled states, over all its element's atoms, and its marks are the means around their 10% and 90% points. Its count includes its share of the bonds, so a formally empty shell has one too.", "Energies are from the Fermi level, and states are counted down to −12 eV, or −17 for La 5d and Al 3p. A shell may have gaps between its marks, so its centre is a mean and needn't be a level. Weight in a distant band can pull a mark far out, and the centre too.", "Densities of states are of both spins, and are converged to about 5%, except beside narrow peaks and in dips. Those at the Fermi level are averaged over about 0.1 eV, so beside a steep edge they take in its tail.", "The d shell of La is wide enough to take in part of the neighbours' states, so its weight in the filled states and at the Fermi level can be too high.", "The f shell of La is empty in the free atom, so its count is mixed in from other states, and its weight in the filled states and at the Fermi level depends much on the projection."], "caution": "Some of these results are doubtful; see the notes after them.", "structure": {"cell": {"a": 9.887, "c": 5.713}, "sites": [["La", "2a", 0, 0, 0], ["Mg", "8i", 0.3508, 0, 0], ["Mg", "8j", 0.2842, 0.5, 0], ["Al", "8f", 0.25, 0.25, 0.25]], "relaxed_in": "r²SCAN", "starting_structure": "a calculated one from the Materials Project"}, "values": {"filled_shells": {"La 5d": {"electrons_per_atom": 2.9, "centre_eV": -1.7, "lower_mark_eV": -4.4, "upper_mark_eV": -0.4}, "La 4f": {"electrons_per_atom": 0.1, "centre_eV": -0.98, "lower_mark_eV": -3.2, "upper_mark_eV": -0.1}, "Al 3p": {"electrons_per_atom": 3.1, "centre_eV": -2.93, "lower_mark_eV": -5.8, "upper_mark_eV": -0.8}}, "states_at_the_fermi_level_per_eV_per_atom": 0.38, "mean_states_per_eV_per_atom_in_ranges_from_the_fermi_level": {"−1.5 to 0 eV": 0.39, "−0.3 to 0 eV": 0.38, "0 to 0.3 eV": 0.4, "0 to 1.5 eV": 0.51}, "shares_at_the_fermi_level_percent": {"Al 3p": 32, "La 5d": 16, "La 4f": 3, "the rest": 49}, "states_at_the_fermi_level_per_eV_per_atom_of_its_element": {"La 5d": 0.81, "La 4f": 0.15, "Al 3p": 0.4}}, "ground_state": {"method": "r²SCAN", "program": "our DFT code", "energy_above_hull_meV_per_atom": 28, "magnetic_order": "none"}, "notes_on_the_results": {"notes": ["Within 1.5 eV of the Fermi level the density of states, per eV and atom and averaged over about 0.1 eV, is highest (0.77) at the upper end of that range. Within 1.5 eV of the Fermi level it is lowest (0.30) at −0.40 eV.", "The rest of the states lies in shells that aren't named, such as most elements' outer s, or in no orbital, as between the atoms. At the Fermi level it is so large that the named shells are a poor description. Most metals' empty p shells aren't projected on, so their neighbours' counts and shares take in part of that weight."]}, "run_times": {"this_property": ["Our DFT code, r²SCAN single point with density of states (13 atoms, 7×7×7 k-mesh, 13×13×13 k-mesh for the density of states): 25 s on 16 vCPUs (AMD EPYC)."]}}